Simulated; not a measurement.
{"formula": "KPrP4O12", "space_group": "P2_1", "property": "electronic permittivity and Born charges", "method": {"name": "HSE06 perturbation theory, with the ions held, on the structure from r²SCAN", "program": "our DFT code", "known_error": "In our tests of HSE06 on 19 crystals without moments, the electronic permittivity was typically 2% from the measured one, and at worst 35% too low, but no tested crystal had 4f in the core."}, "notes": ["The indices and the reflectance, at normal incidence, hold well below the gap and above the vibrations, and the polarisability is by Clausius and Mossotti's relation. A single permittivity is a mean over directions, and the single index and the reflectance follow from the mean electronic permittivity. The principal indices are listed lowest first, and the birefringence is their spread.", "Tensors have x along a and y in the plane of a and b, and a Born tensor is that of the atom at its site's listed position, with a row for each direction of the field. An element's sites are numbered in the structure's order.", "The structure's stability wasn't tested in HSE06.", "The remaining notes are on the crystal's structure and ground state.", "Pr is calculated as trivalent, with its 4f electrons held in the core, so their moment and levels are left out. Its PAW file is pslibrary's, regenerated with an added f projector that was set by agreement with VASP.", "Pr's filled 4f level can really lie above the anions' bands, and narrow the gap greatly.", "The gap in r²SCAN is usually too narrow, unless a real 4f level lies inside it."], "structure": {"cell": {"a": 7.317, "b": 8.514, "c": 8.06, "beta": 92.02}, "sites": [["K", "2a", 0.2301, -0.0111, 0.2797], ["Pr", "2a", 0.2654, 0.3043, 0.7573], ["P", "2a", 0.0664, 0.9275, 0.9001], ["P", "2a", 0.1223, 0.5577, 0.3965], ["P", "2a", 0.3972, 0.7268, 0.8946], ["P", "2a", 0.4983, 0.9521, 0.6196], ["O", "2a", 0.039, 0.7113, 0.3495], ["O", "2a", 0.0442, 0.423, 0.2742], ["O", "2a", 0.0621, 0.3956, 0.9646], ["O", "2a", 0.1097, 0.5, 0.5697], ["O", "2a", 0.1848, 0.0681, 0.9253], ["O", "2a", 0.1869, 0.7737, 0.8698], ["O", "2a", 0.3304, 0.0512, 0.612], ["O", "2a", 0.3312, 0.5653, 0.3456], ["O", "2a", 0.417, 0.5674, 0.822], ["O", "2a", 0.4592, 0.7567, 0.0699], ["O", "2a", 0.4707, 0.3505, 0.5273], ["O", "2a", 0.4916, 0.3501, 0.2145]], "relaxed_in": "r²SCAN", "starting_structure": "a measured one from the Crystallography Open Database"}, "values": {"electronic_permittivity": 2.49, "refractive_index": 1.58, "principal_refractive_indices": [1.57, 1.577, 1.586], "birefringence": 0.016, "reflectance_below_the_gap": 0.05, "electronic_polarisability_Å3_per_formula_unit": 19.9, "electronic_permittivity_tensor": [[2.5, 0, -0.01], [0, 2.47, 0], [-0.01, 0, 2.51]], "born_charges_e": [{"site": "K", "mean": 1.22, "tensor": [[1.26, 0.03, 0.02], [0.1, 1.1, -0.03], [-0.03, 0.01, 1.29]]}, {"site": "Pr", "mean": 4.2, "tensor": [[4.09, -0.09, -0.31], [0.4, 4.36, -0.04], [0.02, -0.2, 4.15]]}, {"site": "P1", "mean": 3.63, "tensor": [[3.85, -0.4, -0.11], [0.04, 3.33, -0.32], [-0.22, -0.17, 3.71]]}, {"site": "P2", "mean": 3.61, "tensor": [[3.94, 0, 0.35], [-0.37, 3.17, -0.24], [0.35, 0.17, 3.71]]}, {"site": "P3", "mean": 3.72, "tensor": [[3.57, 0.14, 0.38], [-0.39, 3.89, -0.09], [-0.29, -0.24, 3.71]]}, {"site": "P4", "mean": 3.62, "tensor": [[3.75, 0.36, -0.42], [-0.32, 3.37, -0.29], [-0.23, 0.03, 3.75]]}, {"site": "O1", "mean": -1.59, "tensor": [[-1.71, 0.53, -0.35], [0.59, -1.88, 0.38], [-0.3, 0.21, -1.17]]}, {"site": "O2", "mean": -1.74, "tensor": [[-1.51, -0.37, -1.02], [-0.21, -1.29, -0.6], [-0.82, -0.63, -2.41]]}, {"site": "O3", "mean": -1.73, "tensor": [[-1.91, 0.28, 0.86], [0.35, -1.16, -0.43], [0.96, -0.39, -2.1]]}, {"site": "O4", "mean": -1.59, "tensor": [[-1.24, 0.15, -0.08], [0.15, -1.33, 0.58], [-0.12, 0.67, -2.21]]}, {"site": "O5", "mean": -1.55, "tensor": [[-1.39, -0.42, 0.09], [-0.57, -1.99, 0.2], [0.08, 0.21, -1.26]]}, {"site": "O6", "mean": -1.76, "tensor": [[-2.57, 1.1, 0], [0.98, -1.78, -0.06], [0.07, -0.02, -0.92]]}, {"site": "O7", "mean": -1.59, "tensor": [[-1.74, 0.63, 0.19], [0.63, -1.79, -0.18], [0.11, -0.21, -1.25]]}, {"site": "O8", "mean": -1.74, "tensor": [[-3.06, 0.65, 0.13], [0.54, -1.17, 0.13], [0.08, 0.1, -1.0]]}, {"site": "O9", "mean": -1.61, "tensor": [[-1.14, -0.16, -0.06], [-0.06, -2.45, -0.55], [0, -0.37, -1.25]]}, {"site": "O10", "mean": -1.66, "tensor": [[-1.57, -0.16, -0.76], [0, -1.14, -0.11], [-0.69, -0.26, -2.27]]}, {"site": "O11", "mean": -1.63, "tensor": [[-1.38, -0.13, 0.45], [-0.27, -1.35, 0.49], [0.52, 0.62, -2.17]]}, {"site": "O12", "mean": -1.8, "tensor": [[-1.22, 0.57, 0.63], [0.31, -1.89, -1.15], [0.5, -1.16, -2.3]]}]}, "ground_state": {"method": "r²SCAN", "program": "our DFT code", "energy_above_hull_meV_per_atom": 0, "magnetic_order_without_4f_moments": "none"}, "run_times": {"this_property": ["Our DFT code, HSE06 single point (36 atoms, 8 k-points): 73 s on 16 vCPUs (AMD EPYC).", "Our DFT code, HSE06 DFPT permittivity and Born charges with their ground state (36 atoms, 8 k-points): 5.1 min on 32 vCPUs (AMD EPYC).", "Together these used 3.0 vCPU-hours."]}}